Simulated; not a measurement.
{"formula": "Fr2PdPo2", "space_group": "Immm", "property": "Bader charges", "method": {"name": "r²SCAN+rVV10, with Bader's analysis of the density", "program": "our DFT code", "known_error": "In our tests on over 100 crystals, our DFT code's and VASP's mean charges of an element differed by 0.01 e in the median, and by about 0.3 e at most, in perchlorates, where our DFT code's match a calculation with all the electrons."}, "notes": ["A Bader charge is not an oxidation state: in a salt it's usually smaller, and in an alloy it also counts how the atoms share the space.", "Our own script averages the atoms' charges, and gives any maximum of the density on a bond between two like atoms of a non-metal or metalloid to those atoms.", "The values leave out spin–orbit coupling.", "The remaining notes are on the crystal's structure and ground state.", "Nearly all the compounds of Fr and Po from which the hull is built are copies of like elements' compounds, so a missing competing phase is likelier than usual.", "The ground state's two gaps alone don't show whether spin–orbit coupling has inverted the bands.", "Without spin–orbit coupling, the gap in r²SCAN+rVV10 of a compound of Pb, Bi or Po can be far wider than the real one, as it is in PbTe and Bi₂Te₃.", "With spin–orbit coupling a gap in r²SCAN+rVV10 is usually too narrow, unless the bands are inverted, so it needn't be nearer the real one than the gap without."], "structure": {"cell": {"a": 4.183, "b": 8.573, "c": 11.635}, "sites": [["Fr", "4i", 0, 0, 0.3001], ["Pd", "2b", 0, 0.5, 0.5], ["Po", "4g", 0, 0.2093, 0]], "relaxed_in": "r²SCAN+rVV10", "starting_structure": "a guess, made by putting other elements into another crystal's structure, with its cell estimated from like compounds, by learned potentials and a fit to DFT's volumes"}, "values": {"mean_charges_e": {"Fr": 0.72, "Pd": -0.31, "Po": -0.57}, "mean_basin_volumes_Å3": {"Fr": 44.6, "Pd": 26.8, "Po": 46.3}}, "ground_state": {"method": "r²SCAN+rVV10", "program": "our DFT code", "energy_above_hull_meV_per_atom": 0, "magnetic_order": "none"}, "run_times": {"this_property": ["Our DFT code, r²SCAN+rVV10 single point with Bader charges (5 atoms, 288 k-points): 76 s on 4 vCPUs (Intel Xeon)."]}}